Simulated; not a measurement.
{"formula": "Cs2Na2NpSe4", "space_group": "C2/m", "property": "magnetic ground state among collinear orders", "method": {"name": "r²SCAN+rVV10", "program": "dft", "known_error": "On compounds of Ce, Yb and the actinides in our tests, it told rightly whether a magnet has a net moment or is an antiferromagnet in 29 of 41, and gave moments to 30 of 43 that have no magnetic order."}, "notes": ["The moments are spins alone, and a site's is that within a sphere whose radius is about 0.4 of its atom's shortest bond.", "A label such as Se1 counts that element's sites, in the structure's order.", "The values with spin–orbit coupling rest on a further run, with no atom moved and the spins started along c. All the others leave it out. A small change in an actinide's spin doesn't show that the coupling matters little.", "A partly filled 5f shell has several states in r²SCAN, and a calculation can end in one that is up to 0.1 eV per atom above the lowest, with another gap and another ranking of the magnetic orders.", "The moments on neptunium are the spins alone, without the orbital moment, which opposes the spin and is usually as large or larger. The real moments on neptunium, and their order, may be quite different, or they may vanish.", "r²SCAN puts the filled 5f levels of neptunium too high and the empty ones too low, so the real gap may be much wider than r²SCAN's.", "With spin–orbit coupling a gap in r²SCAN+rVV10 is usually too narrow, so it needn't be nearer the real one than the gap without."], "caution": "Some of these results are doubtful; see the notes after them.", "structure": {"cell": {"a": 16.584, "b": 4.427, "c": 8.285, "beta": 110.33}, "sites": [["Cs", "4i", 0.1358, 0, 0.5606], ["Na", "4i", 0.3198, 0, 0.0288], ["Np", "2a", 0, 0, 0], ["Se", "4i", 0.1821, 0, 0.1689], ["Se", "4i", 0.4914, 0, 0.2235]], "relaxed_in": "r²SCAN+rVV10", "starting_structure": "a calculated one from the Alexandria database"}, "values": {"magnetic_order": "ferromagnetic", "kind_of_order_is_decided_in_this_method": false, "net_moment_μB_per_formula_unit": 3.0, "magnetisation_T": 0.12, "site_moments_μB": {"Np": 3.1, "Se1": -0.05, "Se2": -0.07}, "with_spin_orbit": {"sizes_of_spin_moments_μB": {"Np": 2.92}, "net_spin_moment_μB_per_formula_unit": 2.87}, "without_it_on_the_same_k_points": {"sizes_of_spin_moments_μB": {"Np": 3.1}, "net_spin_moment_μB_per_formula_unit": 3.0}, "list_of_orders": [{"order": "spins opposed in none of the Np–Np pairs at 4.43 Å, all at 8.29 Å and none at 8.58 Å", "energy_meV_per_magnetic_atom": -0.3}, {"order": "spins opposed in none of the Np–Np pairs at 4.43 Å, half at 8.29 Å and none at 8.58 Å", "energy_meV_per_magnetic_atom": -0.2}, {"order": "spins opposed in none of the Np–Np pairs at 4.43 Å, all at 8.29 Å and half at 8.58 Å", "energy_meV_per_magnetic_atom": -0.1}, {"order": "parallel spins", "energy_meV_per_magnetic_atom": 0}, {"order": "spins opposed in all of the Np–Np pairs at 4.43 Å, all at 8.29 Å and half at 8.58 Å", "energy_meV_per_magnetic_atom": 11.9}]}, "ground_state": {"method": "r²SCAN+rVV10", "program": "dft", "energy_above_hull_meV_per_atom": 54}, "notes_on_the_results": {"notes": ["By their coarse meshes of k-points, the list's energies can be several meV off.", "The magnetic order is undecided, since the lowest states are too close to rank with confidence. One of them has opposed spins and no net moment, and the values are for another.", "No state is clearly lower than this one, of those found from ten collinear starts. The list's distances and energies, per Np, are from rougher runs with fewer k-points, on the structure relaxed from parallel spins. With the full k-points, and relaxed only where that promised a gain, the best other state lies 0.2 meV per Np lower. That is so slight that parallel spins are shown by convention. The gap depends on the order: in r²SCAN+rVV10 and on the same k-points, another state, with opposed spins and no net moment, has a gap that is 0.05 eV wider. In the rougher runs, an opposed order at +0.4 meV per Np has a gap in r²SCAN+rVV10 that is 0.12 eV wider than parallel spins'. The list leaves out further states, from +0.1 up."]}}